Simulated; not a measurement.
{"formula": "Mg2Al2Se3S2", "space_group": "P-3m1", "property": "band gap", "method": {"name": "HSE06, without phonons or spin–orbit coupling, but for the values that name the coupling", "program": "dft", "known_error": "In our tests on 150 semiconductors to which it gave 1 to 4 eV, HSE06 missed the measured gap by 0.3 eV on average, and was up to about 1 eV too narrow in ionic ones."}, "notes": ["The change that spin–orbit coupling makes to the gap is from HSE06 made self-consistent with it.", "In our tests on 16 gaps under 4 eV, HSE06 with the coupling was 0.2 eV narrower than measured on average, and it can be 1 eV narrower in an ionic crystal."], "values": {"band_gap_eV": 2.39, "gap_type": "direct", "valence_top_at": "Γ", "conduction_bottom_at": "Γ", "least_direct_gap_eV": 2.39, "band_gap_with_spin_orbit_eV": 2.25, "least_direct_gap_with_spin_orbit_eV": 2.25}, "structure": {"cell": {"a": 3.814, "c": 15.684}, "sites": [["Mg", "2d", "1/3", "2/3", 0.1021], ["Al", "2d", "1/3", "2/3", 0.6762], ["Se", "1a", 0, 0, 0], ["Se", "2d", "1/3", "2/3", 0.3925], ["S", "2d", "1/3", "2/3", 0.8142]], "relaxed_in": "r²SCAN+rVV10", "starting_structure": "a calculated one, made by putting other elements into a structure from the Materials Project or the Crystallography Open Database and relaxing it with the learned potential PET-OMat"}, "ground_state": {"method": "r²SCAN+rVV10", "program": "dft", "energy_above_hull_meV_per_atom": 1, "band_gap_eV": 2.03, "magnetic_order": "none"}, "run_times": {"this_property": ["HSE06 single point (9 atoms, 72 k-points): 12 s on 16 vCPUs (AMD EPYC).", "r²SCAN+SOC single point with band energies (9 atoms, 36 k-points, with a search for the band edges over many further k-points): 12 s on 16 vCPUs (AMD EPYC).", "HSE06+SOC single point (9 atoms, 72 k-points): 87 s on 16 vCPUs (AMD EPYC).", "r²SCAN single point, 2 runs (9 atoms): 6 s (72 k-points) and 12 s (225 k-points) on 4 vCPUs (AMD EPYC).", "r²SCAN single point with band energies, 2 runs (9 atoms, 72 k-points): 10 s (bands at 8 k-points) and 15 s (bands at 39 k-points) on 4 vCPUs (AMD EPYC).", "Together these used 32 vCPU-minutes."]}}